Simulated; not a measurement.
{"material": "amorphous SiO₂/largely crystalline HfO₂ with an oxide layer of Sm, at 10.9×10¹⁴ cations/cm²", "family": "thinner and thicker dipole layers between amorphous silica and largely crystalline hafnia", "design": {"dopant": "Sm", "codopant": null, "share": 50, "cations": 12}, "added_cations_1e14_per_cm2": {"Sm": 10.88}, "method": "Learned potentials made this structure. NEP89 quenched the two films, and PET-MAD relaxed them, and then, with every mass set to 25 u, melted the middle of the stack at 5000 K, held it at 3200 K for 4.5 ps, cooled it to 1400 K in 9 ps and then to 100 K, and relaxed it. r²SCAN in our DFT code at 500 eV (PAW, Γ point, dipole correction) then relaxed it for up to 12 steps, towards 0.12 eV/Å. Atoms tagged 0 stayed where the potentials put them, and those tagged 2 moved as one body. The undoped stacks' and crystalline oxides' values were calculated beforehand in our DFT code, with the same PAW files. A threshold shift is the vacuum step of a blank, which is the same stack with a layer of HfO₂, less this stack's. The learned potential is poor for open 4f shells, so it melted Y in place of Sm, and only the DFT relaxation tells the two apart. There Sm is trivalent, with its 4f electrons held in the core, so their levels are left out of the gap. The blank's layer has as many cations as this one. What HSE06 adds to the blank is taken from a blank with eight. No cell was tested for whether bonds still join the silica to the hafnia.", "check_against_measurements": "At this dose the method failed its check. With La, Al and Y, mean shifts from the blank were 0.37 V off, where predicting no shift gives 0.29, though the three came out in the measured order. From the stack with no layer, which wasn't the check's zero, they were 0.20 V off. The measured values were interpolated or scaled from other doses, and the other elements and quantities are unchecked at this one. No measured shift was compared for Sm.", "limits": "There is no silicon channel, gate metal or fixed charge, and the layer was put at the interface by hand. The potentials have no explicit long-range electrostatics. PET-MAD's energies favour large dipoles more than r²SCAN's do, so it probably exaggerates differences between layers. The slab's free faces can set its gap. The melt's height is fixed by an assumed volume for each oxide, which the added thickness mostly repeats.", "note": "This is one small glass. Its step scatters from glass to glass by 0.6 to 1.2 V, depending on the layer, so only the mean of many is a prediction. A state's shares are as our DFT code divides it among the atoms, and another division would give other shares.", "caution": "Some of these results are doubtful; see the notes after them.", "zero_of_the_shifts": "The blank only adds HfO₂ to HfO₂, which should shift nothing, yet its vacuum step lies 0.41 ± 0.05 V from that of the stack with no layer, for an unknown cause. So the zero of these shifts is unsure by about that much, and those from the blank were mostly more negative than the measured ones.", "threshold_shift_of_all_cells_V": {"mean": -0.687, "standard_error": 0.083, "cells": 125, "mean_from_the_stack_with_no_layer": -0.275}, "r2SCAN": {"vacuum_step_hafnia_less_silica_eV": -0.301, "slab_gap_eV": 4.001, "highest_filled_state_shares": {"O": 0.96, "Si": 0.0, "Hf": 0.04, "Sm": 0.0}, "lowest_empty_state_shares": {"O": 0.57, "Si": 0.04, "Hf": 0.11, "Sm": 0.28}, "threshold_shift_V": -0.956, "largest_force_left_eV_per_angstrom": 3.045, "dopants": {"Sm": {"effective_coordination_number": 5.61, "oxygen_bond_angstrom": 2.338, "share_of_its_oxygens_on_Si": 0.26, "share_of_its_oxygens_on_Hf": 0.67}}, "Si_O_Si_bridges": 43, "oxygens_on_one_Si": 10, "O_O_bonds": 0}, "HSE06_on_that_structure": {"vacuum_step_hafnia_less_silica_eV": -0.367, "slab_gap_eV": 5.012}, "structure_from_the_learned_potentials": {"cell_angstrom": [10.5, 10.5, 31.0], "elements": "O Si Si O O Si Si O O Si O O Si O O O O O Si O O O O O O O O O Si O O Si O O O Si Si O O O Si O O O Si O O Si O O Si Si Si O Si O O O O Si O O Si Si Si O Si Si O O O O Hf Hf O Hf Hf O O O Hf Hf O O O O O O O O O O Hf O O O Hf Hf Hf O O O O O O Hf O Hf O O O O O O O O O Hf Hf Hf O O O Hf O O O Hf O O Hf Hf Hf O O Hf O O Hf O O Hf O Hf O O Sm Sm O Sm Sm O O Sm O Sm O Sm O Sm O Sm O O O Sm O O O O O Sm O Sm", "tags": "100010111110100100110000101010101110111100001000010111000110101000100110121112112212122212122221121221112221121211222221211111121211212222111122111111111111111111111111111111", "positions_angstrom": [[10.069, 0.011, 10.218], [2.773, 7.508, 6.341], [5.548, 6.995, 7.145], [3.584, 1.217, 8.086], [2.894, 1.669, 10.492], [3.217, 6.475, 8.851], [0.076, 4.804, 10.757], [10.089, 8.672, 12.242], [4.652, 10.073, 9.805], [6.022, 8.553, 12.527], [8.186, 2.356, 9.778], [2.497, 7.604, 7.94], [3.939, 10.421, 17.119], [8.548, 8.969, 6.183], [0.393, 4.509, 6.92], [9.239, 0.432, 12.865], [6.854, 7.806, 7.657], [10.115, 5.268, 9.283], [4.096, 1.086, 9.588], [2.081, 7.756, 12.493], [9.142, 8.653, 8.753], [6.147, 5.694, 6.383], [2.276, 0.732, 5.954], [8.913, 0.657, 7.72], [1.393, 3.881, 10.866], [10.33, 0.14, 5.576], [2.848, 2.774, 12.845], [8.212, 4.478, 7.627], [10.307, 10.316, 11.819], [4.796, 1.503, 5.804], [9.335, 4.004, 11.433], [2.027, 4.667, 6.873], [3.207, 6.667, 10.487], [1.306, 0.203, 12.084], [5.385, 2.019, 9.987], [0.05, 9.358, 9.174], [5.394, 3.64, 9.827], [3.638, 1.188, 18.197], [5.772, 10.159, 12.165], [3.407, 5.475, 13.016], [6.69, 4.342, 7.084], [7.545, 0.778, 5.46], [4.416, 7.71, 6.189], [2.776, 3.269, 6.464], [6.078, 9.809, 10.56], [5.593, 3.934, 8.226], [2.401, 5.958, 5.905], [9.656, 5.201, 7.735], [9.346, 6.672, 7.124], [7.474, 2.823, 12.605], [8.824, 0.057, 6.188], [2.785, 3.11, 11.26], [0.736, 7.7, 11.578], [0.905, 8.285, 10.069], [1.202, 10.078, 6.281], [2.55, 5.073, 8.362], [4.798, 6.534, 8.505], [0.251, 6.163, 11.614], [4.014, 4.031, 10.594], [6.364, 1.635, 6.217], [6.665, 4.263, 10.642], [6.475, 1.238, 7.799], [7.908, 3.285, 11.111], [3.366, 1.736, 6.57], [7.773, 1.135, 8.782], [0.888, 9.844, 7.872], [3.391, 6.811, 12.135], [8.456, 7.984, 7.449], [6.737, 3.186, 5.972], [6.479, 8.252, 10.955], [7.318, 10.464, 9.811], [1.851, 8.677, 5.688], [7.672, 0.246, 17.293], [4.561, 2.2, 25.114], [9.99, 3.586, 16.929], [8.287, 3.478, 21.293], [1.048, 3.977, 21.213], [2.81, 1.052, 25.539], [10.161, 2.473, 20.815], [7.028, 5.706, 15.21], [2.807, 10.117, 24.011], [6.313, 10.116, 24.009], [3.02, 10.118, 21.885], [4.56, 3.453, 23.533], [7.844, 4.164, 19.451], [6.312, 8.743, 25.479], [9.81, 8.742, 25.491], [8.071, 8.705, 23.528], [0.818, 9.516, 14.788], [2.808, 6.304, 25.54], [4.9, 1.715, 20.884], [4.56, 0.728, 23.724], [9.808, 4.862, 24.015], [8.06, 5.981, 23.72], [6.311, 1.051, 25.538], [2.824, 4.812, 21.908], [9.669, 0.672, 20.163], [4.56, 7.45, 25.111], [6.391, 5.574, 19.759], [1.052, 8.704, 23.528], [8.062, 3.455, 23.531], [6.318, 9.627, 21.751], [8.568, 0.548, 15.514], [9.748, 4.776, 21.887], [1.059, 0.732, 23.722], [2.807, 4.864, 24.018], [4.559, 5.978, 23.725], [6.303, 0.535, 20.078], [9.425, 0.994, 18.094], [6.312, 3.492, 25.486], [6.468, 1.526, 18.265], [8.062, 0.731, 23.719], [2.815, 7.994, 20.259], [7.829, 1.562, 20.899], [1.059, 3.453, 23.535], [2.806, 8.744, 25.479], [6.31, 6.303, 25.538], [8.062, 2.198, 25.113], [6.31, 4.865, 24.015], [4.341, 3.589, 21.364], [4.561, 8.703, 23.528], [4.65, 4.29, 19.497], [5.191, 7.001, 20.523], [8.949, 7.835, 18.222], [7.452, 3.084, 15.424], [7.911, 9.811, 19.301], [0.968, 4.688, 19.445], [8.062, 7.45, 25.111], [4.035, 7.37, 16.152], [9.806, 3.49, 25.489], [3.062, 0.719, 20.245], [1.308, 8.588, 19.101], [1.057, 7.451, 25.112], [1.18, 0.154, 19.57], [9.807, 6.299, 25.54], [9.81, 10.112, 24.013], [9.81, 1.047, 25.54], [1.058, 5.979, 23.724], [4.403, 8.606, 21.422], [7.786, 7.019, 19.735], [2.525, 2.536, 20.819], [0.804, 5.104, 17.493], [2.81, 3.493, 25.49], [1.059, 2.198, 25.117], [5.992, 5.952, 17.821], [7.918, 8.692, 16.666], [9.008, 2.204, 14.191], [4.32, 3.201, 17.56], [4.472, 3.751, 15.456], [2.118, 0.721, 13.92], [6.126, 4.135, 14.124], [9.626, 10.074, 21.805], [3.283, 0.502, 15.762], [0.712, 1.836, 16.986], [1.947, 6.824, 18.022], [7.971, 4.499, 17.005], [0.767, 2.219, 14.806], [1.89, 7.908, 15.918], [4.656, 9.809, 19.781], [9.187, 9.262, 14.483], [6.335, 4.45, 21.701], [6.11, 7.568, 15.763], [9.432, 6.1, 17.46], [2.206, 3.566, 17.078], [4.668, 7.676, 12.728], [4.05, 7.307, 18.404], [6.988, 8.4, 13.803], [5.472, 9.865, 16.955], [0.145, 8.627, 17.398], [1.306, 5.809, 15.572], [10.081, 8.181, 19.934], [8.284, 8.423, 21.365], [2.918, 9.25, 17.703], [2.494, 4.22, 14.614]]}, "structure_after_r2SCAN": {"cell_angstrom": [10.5, 10.5, 31.0], "elements": "O Si Si O O Si Si O O Si O O Si O O O O O Si O O O O O O O O O Si O O Si O O O Si Si O O O Si O O O Si O O Si O O Si Si Si O Si O O O O Si O O Si Si Si O Si Si O O O O Hf Hf O Hf Hf O O O Hf Hf O O O O O O O O O O Hf O O O Hf Hf Hf O O O O O O Hf O Hf O O O O O O O O O Hf Hf Hf O O O Hf O O O Hf O O Hf Hf Hf O O Hf O O Hf O O Hf O Hf O O Sm Sm O Sm Sm O O Sm O Sm O Sm O Sm O Sm O O O Sm O O O O O Sm O Sm", "tags": "100010111110100100110000101010101110111100001000010111000110101000100110121112112212122212122221121221112221121211222221211111121211212222111122111111111111111111111111111111", "positions_angstrom": [[10.07, 0.051, 10.153], [2.773, 7.508, 6.341], [5.548, 6.995, 7.145], [3.584, 1.217, 8.086], [2.82, 1.859, 10.402], [3.217, 6.475, 8.851], [0.008, 4.849, 10.789], [10.02, 8.742, 12.21], [4.587, 10.189, 9.914], [6.054, 8.45, 12.397], [8.19, 2.411, 9.677], [2.497, 7.604, 7.94], [3.478, 10.511, 16.762], [8.548, 8.969, 6.183], [0.393, 4.509, 6.92], [9.318, 0.647, 12.704], [6.854, 7.806, 7.657], [10.115, 5.268, 9.283], [4.054, 1.185, 9.605], [1.992, 7.73, 12.536], [9.142, 8.653, 8.753], [6.147, 5.694, 6.383], [2.276, 0.732, 5.954], [8.913, 0.657, 7.72], [1.374, 3.997, 10.986], [10.33, 0.14, 5.576], [3.165, 2.924, 12.728], [8.212, 4.478, 7.627], [10.336, 10.37, 11.759], [4.796, 1.503, 5.804], [9.281, 3.986, 11.44], [2.027, 4.667, 6.873], [3.153, 6.74, 10.466], [1.402, 0.011, 11.88], [5.344, 2.112, 10.03], [0.05, 9.358, 9.174], [5.404, 3.724, 9.805], [2.698, 1.36, 17.446], [5.924, 10.106, 12.192], [3.407, 5.503, 12.927], [6.69, 4.342, 7.084], [7.545, 0.778, 5.46], [4.416, 7.71, 6.189], [2.776, 3.269, 6.464], [6.048, 9.842, 10.554], [5.593, 3.934, 8.226], [2.401, 5.958, 5.905], [9.656, 5.201, 7.735], [9.346, 6.672, 7.124], [7.261, 2.716, 12.369], [8.824, 0.057, 6.188], [2.833, 3.289, 11.192], [0.651, 7.743, 11.586], [0.871, 8.258, 10.061], [1.202, 10.078, 6.281], [2.55, 5.073, 8.362], [4.798, 6.534, 8.505], [0.121, 6.214, 11.632], [4.025, 4.205, 10.496], [6.364, 1.635, 6.217], [6.701, 4.372, 10.53], [6.475, 1.238, 7.799], [7.854, 3.303, 11.008], [3.366, 1.736, 6.57], [7.773, 1.135, 8.782], [0.888, 9.844, 7.872], [3.345, 6.856, 12.105], [8.456, 7.984, 7.449], [6.737, 3.186, 5.972], [6.329, 8.23, 10.778], [7.296, 10.498, 9.824], [1.851, 8.677, 5.688], [7.016, 0.904, 16.63], [3.695, 2.699, 24.619], [9.356, 3.808, 16.084], [7.511, 3.725, 20.963], [0.166, 4.394, 20.715], [1.944, 1.551, 25.043], [9.359, 2.773, 20.534], [6.432, 5.071, 14.837], [1.942, 10.617, 23.516], [5.447, 10.615, 23.514], [2.137, 10.624, 21.368], [3.695, 3.952, 23.037], [7.124, 4.476, 19.169], [5.447, 9.242, 24.984], [8.945, 9.241, 24.995], [7.206, 9.204, 23.032], [0.674, 9.995, 14.603], [1.942, 6.803, 25.044], [4.057, 2.396, 19.866], [3.695, 1.228, 23.228], [8.942, 5.361, 23.52], [7.194, 6.48, 23.224], [5.446, 1.55, 25.042], [1.947, 5.289, 21.395], [8.875, 1.014, 19.672], [3.694, 7.95, 24.616], [5.875, 6.012, 19.453], [0.186, 9.204, 23.032], [7.197, 3.954, 23.035], [5.422, 10.262, 21.256], [8.832, 0.83, 15.443], [8.896, 5.188, 21.41], [0.194, 1.231, 23.227], [1.941, 5.363, 23.522], [3.693, 6.477, 23.229], [5.497, 0.97, 19.354], [8.538, 1.803, 17.762], [5.446, 3.992, 24.99], [5.844, 2.325, 17.758], [7.197, 1.231, 23.224], [2.08, 8.31, 19.812], [6.963, 1.894, 20.398], [0.193, 3.952, 23.04], [1.94, 9.243, 24.984], [5.444, 6.802, 25.043], [7.197, 2.698, 24.618], [5.444, 5.364, 23.519], [3.504, 4.112, 20.891], [3.696, 9.202, 23.032], [3.8, 5.132, 19.165], [4.786, 7.666, 20.131], [8.271, 8.157, 17.668], [6.768, 2.278, 15.339], [7.18, 10.341, 18.789], [-0.068, 4.978, 18.909], [7.196, 7.95, 24.615], [3.674, 7.277, 15.851], [8.94, 3.99, 24.994], [2.205, 1.18, 19.734], [0.662, 8.882, 18.49], [0.191, 7.951, 24.617], [0.414, 0.601, 18.852], [8.941, 6.798, 25.045], [8.945, 10.612, 23.518], [8.944, 1.547, 25.045], [0.192, 6.478, 23.229], [3.614, 9.108, 20.933], [7.334, 7.308, 19.291], [1.715, 3.022, 20.303], [-0.007, 5.434, 16.928], [1.944, 3.992, 24.995], [0.194, 2.697, 24.622], [5.578, 6.128, 17.469], [7.256, 9.132, 16.214], [8.884, 2.515, 13.985], [3.68, 3.427, 17.531], [3.895, 3.622, 15.389], [2.11, 0.929, 13.673], [5.397, 3.455, 13.817], [8.826, 10.51, 21.356], [3.378, -0.075, 15.151], [0.129, 1.917, 16.678], [1.169, 7.061, 17.57], [7.263, 4.162, 16.842], [0.689, 2.525, 14.44], [1.677, 8.143, 15.333], [3.75, 10.364, 19.365], [9.042, 9.37, 14.498], [5.504, 4.892, 21.274], [5.806, 7.136, 15.374], [8.578, 6.336, 16.934], [1.499, 3.974, 16.797], [4.599, 7.753, 12.681], [3.361, 7.193, 18.113], [7.065, 8.077, 13.56], [5.082, 10.446, 17.146], [-0.507, 8.82, 16.713], [0.662, 6.11, 15.076], [9.365, 8.862, 19.28], [7.344, 8.92, 20.822], [2.435, 9.332, 17.28], [1.992, 4.39, 14.466]]}, "notes_on_the_results": {"known_limit": "Where our DFT code holds a lanthanide's 4f shell in the core, it uses pslibrary's PAW files with an added f projector. That projector was set by agreement with VASP, so a repeat in VASP isn't wholly independent. "}, "run_times": ["melt and quench of 2 cells with the learned potential PET-MAD, 64 runs (174 atoms): 2,109 to 6,602 s each on 4 vCPUs (AMD EPYC, Intel Xeon).", "r²SCAN relaxation in our DFT code, 126 runs (174 atoms): 210 to 1,578 s each on 16 vCPUs (AMD EPYC, Intel Xeon).", "HSE06 single point in our DFT code, 4 runs (174 atoms): 785 to 1,140 s each on 16 vCPUs (AMD EPYC, Intel Xeon)."]}